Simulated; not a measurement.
{"formula": "CaAlO(BO3)", "space_group": "Ccc2", "property": "point defect", "of": {"defect": "interstitial H"}, "method": {"name": "HSE06 supercell at one k-point, with the atoms held where r²SCAN left them after a search in PBEsol, and corrected for its size", "program": "VASP 6.6.1, with our DFT code for the band gap and the permittivities, and pydefect 0.10.1 for the correction", "known_error": "Hydrogen's levels were 0.09 eV from measured ones on average in eight semiconductors, though in wide gaps it came out deep where a shallow state is also seen."}, "notes": ["Charges from +1 to −1 were calculated, in a supercell of 84 atoms whose images lie 10.1 Å apart. There, at one mean-value k-point, away from Γ, VASP relaxed eleven defect structures with PBEsol, and then, with r²SCAN, the best at each charge that the defect held. A relaxation stops, often at its first step in the second functional, once it is predicted to gain under 4 meV more in the first or 8 meV in the second, and that gain is counted. One that runs out of steps may have up to 50 meV left. The size correction (after Kumagai and Oba) uses a static permittivity of 5.4 to 8.5 by axis.", "Only its likeliest places were calculated, so a lower one may have been missed. Only the nearest neighbours are listed, so longer bonds may be left out.", "The remaining notes are on the crystal's structure and ground state.", "The gap in r²SCAN is typically 20 to 30% too narrow, by our tests."], "caution": "Some of these results are doubtful; see the notes after them.", "structure": {"cell": {"a": 8.259, "b": 15.232, "c": 5.751}, "sites": [["Ca", "8d", 0.1426, 0.093, 0], ["Al", "8d", 0.0136, 0.294, 0.2713], ["B", "8d", 0.2368, 0.39, 0.5342], ["O", "8d", 0.0316, 0.2332, 0.018], ["O", "8d", 0.131, 0.0579, 0.5632], ["O", "8d", 0.1511, 0.3671, 0.7316], ["O", "8d", 0.1881, 0.3611, 0.3169]], "relaxed_in": "r²SCAN", "starting_structure": "a measured one from the Crystallography Open Database"}, "values": {"host_band_gap_eV": 6.59, "stable_charges": [1, -1], "transition_levels": [{"charges": "+1/-1", "above_valence_band_eV": 4.48, "below_conduction_band_eV": 2.1}]}, "ground_state": {"method": "r²SCAN", "program": "our DFT code", "energy_above_hull_meV_per_atom": 10, "magnetic_order": "none"}, "notes_on_the_results": {"notes": ["VASP then ran HSE06 on three of the defect's structures and on the perfect cell, with the atoms held. Those are the states that were stable in r²SCAN or might become so, and the hybrid hasn't tested any other charge. The valence-band top is the perfect cell's highest level, moved by r²SCAN's step from its k-point to the true top, and the gap of 6.6 eV is HSE06's by our DFT code.", "As the Fermi level rises through the gap, the defect's charge goes from +1 to −1. (+1/−1) lies 4.48 eV above the valence-band top and 2.10 eV below the conduction-band bottom. It takes more than one electron at once (negative U), and there the charge 0 lies 1.09 eV higher.", "Counting from the valence-band top, the study from r²SCAN's energies, in the same gap, has (+1/−1) at 4.38 eV.", "At a charge of +1, it has 1 O at 1.06 Å. At a charge of −1, it has 1 B at 1.27 Å.", "HSE06 often makes so wide a gap too narrow, by a few tenths of an eV or, in the widest, by over 2 eV, so levels may lie further from one edge or both than is given, and one just inside the true gap may be missed."]}, "run_times": {"this_property": ["Our DFT code, r²SCAN single point (28 atoms, 24 k-points): 9 s on 4 vCPUs (AMD EPYC).", "Our DFT code, HSE06 single point (28 atoms, 24 k-points): 47 s on 16 vCPUs (AMD EPYC).", "Our DFT code, r²SCAN single point with band energies (28 atoms, 48 k-points, bands at 4 k-points): 24 s on 4 vCPUs (AMD EPYC).", "Our DFT code, r²SCAN DFPT Γ-point phonons, permittivity and Born charges with their ground state (28 atoms, 24 k-points, further k-points of its own for the field's response): 74 s on 16 vCPUs (AMD EPYC).", "pydefect, finite-size charge corrections, 13 runs: 2 to 3 s each on 4 vCPUs (AMD EPYC), summing to 27 s.", "Its runs, timed or not, include those on the perfect crystal, and the semilocal search for the defect's structures."]}}